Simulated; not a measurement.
{"formula": "GaAlP2", "space_group": "P-4m2", "property": "point defect", "of": {"defect": "interstitial Al"}, "method": {"name": "r²SCAN supercell at one k-point, searched from several starting structures in PBEsol, corrected for its size, and set against HSE06's band edges", "program": "VASP 6.6.1, with our DFT code for the band edges and the permittivity, and pydefect 0.10.1 for the correction", "known_error": "This sort of defect wasn't checked systematically, but donors' levels deeper than 0.1 eV were 0.4 eV from measured ones on average, and anion vacancies' 0.6 eV; formation energies were 0.5 eV off for Schottky and Frenkel pairs, nearly all in halides, and a like calculation of neutral oxygen vacancies was 0.8 eV off."}, "notes": ["Charges from +3 to +1 were calculated, in a supercell of 48 atoms whose images lie 10.2 Å apart. There, at one mean-value k-point, away from Γ, VASP relaxed 16 defect structures with PBEsol, and then, with r²SCAN, the best at each charge that the defect held. A relaxation stops, often at its first step in the second functional, once it is predicted to gain under 4 meV more in the first or 8 meV in the second, and that gain is counted. One that runs out of steps may have up to 50 meV left. The size correction (after Kumagai and Oba) uses a static permittivity of 10.4 to 10.5 by axis.", "The remaining notes are on the crystal's structure and ground state.", "The gap in r²SCAN is typically 20 to 30% too narrow, by our tests."], "caution": "Some of these results are doubtful; see the notes after them.", "structure": {"cell": {"a": 3.867, "c": 5.464}, "sites": [["Ga", "1a", 0, 0, 0], ["Al", "1c", 0.5, 0.5, 0.5], ["P", "2g", 0, 0.5, 0.2501]], "relaxed_in": "r²SCAN", "starting_structure": "a calculated one from the Materials Project"}, "values": {"host_band_gap_eV": 2.29, "stable_charges": [3, 1], "further_charges_may_be_stable": true, "transition_levels": [{"charges": "+3/+1", "above_valence_band_eV": 0.74, "below_conduction_band_eV": 1.54}], "formation_energy_with_fermi_level_at_valence_band_top_eV": {"+3": 0.32, "+2": 1.21, "+1": 1.81}, "formation_energy_with_fermi_level_in_mid_gap_eV": 2.95, "growth_for_these_energies": {"favours_the_defect": "most", "chemical_potentials_from_elements_at_0_K_eV": {"Al": -0.44}, "in_equilibrium_with": ["elemental Ga", "solid AlP from the Materials Project"]}, "opposite_growth": {"chemical_potentials_from_elements_at_0_K_eV": {"Al": -1.49}, "in_equilibrium_with": ["elemental P", "solid GaP from the Materials Project"], "adds_to_formation_energy_eV": 1.05}, "capture_of_a_carrier": {"charge_before": 3, "captures": "electron", "zero_phonon_line_eV": 1.39, "relaxation_energy_eV": 0.07, "mean_phonon_energy_meV": null, "huang_rhys_factor": null, "classical_barrier_to_nonradiative_capture_eV": null, "emission_peak_if_radiative_eV": 1.32, "emission_width_at_300_K_eV": 0.15}}, "ground_state": {"method": "r²SCAN", "program": "our DFT code", "energy_above_hull_meV_per_atom": 4, "magnetic_order": "none"}, "notes_on_the_results": {"notes": ["Aligned by the mean electrostatic potential, HSE06's valence-band top lies 0.29 eV below r²SCAN's, and its conduction-band bottom 0.11 eV above r²SCAN's, whose gap is 1.89 eV with the supercell's settings. Unless it is said below, a deep level stays put while those edges move, so its depth changes by that edge's shift.", "The level (+3/+1) takes more than one electron at once (negative U), and there the charge +2 lies 0.15 eV higher.", "At a charge of +3, it has 4 P at 2.35 Å. At a charge of +1, it has 4 P at 2.32 to 2.45 Å and 1 Ga at 2.55 Å, and one Ga atom has moved 2.4 Å away from it.", "These energies put the crystal 4 meV per atom above its competing phases of other formulas, which is within the functional's error, so it is taken as level with them, which narrows the chemical potentials' range or fixes them. From its element at 0 K, whatever else that would form, it costs 0.44 eV less.", "At a charge of +3 the defect can capture an electron from the conduction-band bottom, which frees 1.39 eV. The atoms then move, and give 0.07 eV to phonons, so the emission peaks at 1.32 eV. Of that relaxation, 0.02 eV is the correction for the cell's size, mostly for the ions' polarisation beyond it. The motion and its forces are only those within the cell. They relax too little within the cell for the phonons' energy to be told from noise, but by a classical estimate the band is 0.15 eV wide at half its height at 300 K. As it came, that energy is 40 meV, for a Huang–Rhys factor of 1.9, which is only for information. The two states' parabolas cross 5.9 eV up, which is the classical barrier to capture without light. Any error in HSE06's gap passes into these energies. This capture is at the level (+3/+2), 0.89 eV above the valence-band top and 1.39 eV below the conduction-band bottom. That isn't among the levels above, since the state at a charge of +2 misses being stable by 0.15 eV where it comes nearest. In that state, with one unpaired electron and 39% of the atoms' spin on one Al and one Ga, it has 4 P at 2.38 Å, 4 Al at 2.85 Å and 2 Ga at 2.87 Å. With so little relaxation the barrier can't be told from noise either. In our tests in GaN, this method's emission peaks were 0.15 to 0.9 eV too low.", "No run was made at a negative charge, since the search stops where PBEsol shows no level of the defect's own for more electrons, so such a state isn't ruled out. At charges of +3 and +1, seven of the structures began with this Al exchanged with a nearby Ga, or in a further void, between cations. Low-lying results were relaxed at neighbouring charges too. The promising ones were relaxed with r²SCAN too, and were to count only where they lay over 0.05 eV below the best other structure. In VASP's runs with r²SCAN, those led to a lower structure than the rest of the search did, by 0.72 eV at +1. At +1 this Al has taken the place of one Ga, and lies 0.13 Å from that site. So the defect is there really Al on Ga's site, with an interstitial Ga 2.55 Å away. At +1 that Ga has 3 Al at 2.55 Å, 1 Ga at 2.56 Å and 6 P at 2.69 to 2.82 Å. No barrier between the forms was calculated, so a higher one may persist, with other levels. With a shallow or a trapped carrier, the defect keeps the form that it has at the charge which binds that carrier. Not every stable charge has that form, and a level between two forms holds only in equilibrium, since the atoms have to change places. Once this Al has the site of one Ga, and that atom lies about 4.3 Å away or more, the two are taken as separate defects, and aren't counted here. Those may together cost less.", "No charge more negative than +1 was calculated. The defect may rearrange again to take more carriers, so which of those are stable isn't known.", "These numbers aren't settled, and are only for information. With the Fermi level at the valence-band top, the formation energy came out at 4.03 eV at a charge of 0. Counted from the valence-band top, the runs put the level (+1/0) at 2.22 eV.", "The size correction reaches 2.0 eV, so the energy at a charge of +3 is less sure. Each charge's spin was chosen in PBEsol, at a k-point that splits degenerate levels, so a higher one may be the true one. Only its likeliest places were calculated, so a lower one may have been missed. Only the nearest neighbours are listed, so longer bonds may be left out.", "Another form of this crystal is 1 meV per atom lower, so this one may be unstable to a distortion that this supercell can't hold."]}, "run_times": {"this_property": ["Our DFT code, r²SCAN single point (4 atoms, 108 k-points): 3 s on 4 vCPUs (AMD EPYC 9R45).", "Our DFT code, HSE06 single point with band energies (4 atoms, 108 k-points, bands at 1 k-point): 12 s on 16 vCPUs (Intel Xeon).", "Our DFT code, r²SCAN single point with band energies (4 atoms, 216 k-points, bands at 4 k-points): 5 s on 4 vCPUs (Intel Xeon 6975P-C).", "Our DFT code, r²SCAN DFPT Γ-point phonons, permittivity and Born charges with their ground state (4 atoms, 245 k-points, 700-point k-mesh for the density and further k-points of its own for the field's response): 22 s on 4 vCPUs (Intel Xeon 6975P-C).", "pydefect, finite-size charge corrections, 22 runs: 1 to 5 s each on 4 vCPUs (AMD EPYC), summing to 62 s.", "Its runs, timed or not, include those on the perfect crystal, and any on an element, but not those behind its hull of competing phases."]}}